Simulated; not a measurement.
{"formula": "TlUCl6", "space_group": "C2/m", "property": "orbital make-up of the electronic states", "method": {"name": "r²SCAN+U (U = 1 eV on uranium), with Löwdin's projections of the states", "program": "dft", "known_error": "We haven't tested it with a U on an f shell, and without a U another choice of orbitals often changes a share by 10 to 60% of itself, and typically moves a centre by 0.1 eV, or by 0.3 for an early metal's d and 0.7 for a metal's p."}, "notes": ["The DFT code projects the states on free atoms' orbitals, made orthogonal by Löwdin's method, and our own script averages over energy, so counts and shares are approximate.", "A shell's centre is the mean energy of the middle 80% of its filled states, over all its element's atoms, and its marks are the means around their 10% and 90% points. Its count includes its share of the bonds, so a formally empty shell has one too.", "Energies are from the valence-band top, and states are counted down to −12 eV, or −17 for Tl 6s, Tl 6p, U 6d and Cl 3p. A shell may have gaps between its marks, so its centre is a mean and needn't be a level. Weight in a distant band can pull a mark far out, and the centre too.", "The U lowers the filled states of the shell that it acts on and raises the empty ones, so these figures depend on its size.", "In reality the 5f states of U are much changed by spin–orbit coupling and by correlation, which are left out, so their figures are only a rough guide.", "The shares of the highest filled and the lowest empty state are means over any states that are degenerate with them. Those within 0.3 eV can differ, since a flatter band nearby can outweigh that state.", "The rest of the states lies in shells that aren't named, such as most elements' outer s, or in no orbital, as between the atoms. Most metals' empty p shells aren't projected on, so their neighbours' counts and shares take in part of that weight.", "The d shell of U is wide enough to take in part of the neighbours' states, so its weight in the filled states can be too high.", "These states are calculated without spin–orbit coupling, which would split Tl 6p.", "The remaining notes are on the crystal's structure and ground state.", "The ground state's moments on uranium are the spins alone, without the orbital moments that spin–orbit coupling brings. The real moments on uranium, and their order, may be quite different, or they may vanish.", "In our tests on UO₂, CeO₂ and CeF₃, the gap in r²SCAN+U was about 1 to 3 eV too narrow (against the measured gaps in Chen and Kaltsoyannis, J. Phys. Chem. C 126, 11426, 2022; Lukens et al., Chemical Science, 2023; and Itoh et al., Journal of Luminescence, 2009).", "With spin–orbit coupling a gap in r²SCAN+U is usually too narrow, so it needn't be nearer the real one than the gap without.", "r²SCAN+U can choose the wrong magnetic order, or give one to a crystal that really has none."], "caution": "The crystal's structure or ground state is in some doubt; see the notes after the results.", "values": {"filled_shells": {"Tl 6s": {"electrons_per_atom": 2.0, "centre_eV": -2.8, "lower_mark_eV": -3.8, "upper_mark_eV": -0.7}, "Tl 6p": {"electrons_per_atom": 0.6, "centre_eV": null, "lower_mark_eV": null, "upper_mark_eV": -1.2}, "U 6d": {"electrons_per_atom": 2.5, "centre_eV": null, "lower_mark_eV": null, "upper_mark_eV": -1.6}, "U 5f": {"electrons_per_atom": 2.6, "centre_eV": -0.7, "lower_mark_eV": -1.6, "upper_mark_eV": 0.0}, "Cl 3p": {"electrons_per_atom": 5.2, "centre_eV": -1.38, "lower_mark_eV": -2.7, "upper_mark_eV": -0.5}}, "shares_within_0.3_eV_of_the_valence_band_top_percent": {"U 5f": 56, "Cl 3p": 43}, "shares_within_0.3_eV_of_the_conduction_band_bottom_percent": {"U 5f": 74, "Cl 3p": 22, "Tl 6p": 1, "the rest": 3}, "shares_of_the_highest_filled_state_percent": {"U 5f": 99, "Cl 3p": 1}, "shares_of_the_lowest_empty_state_percent": {"U 5f": 77, "Cl 3p": 18, "Tl 6p": 1, "the rest": 3}}, "structure": {"cell": {"a": 8.557, "b": 9.199, "c": 6.85, "beta": 109.67}, "sites": [["Tl", "2a", 0, 0, 0], ["U", "2d", 0, 0.5, 0.5], ["Cl", "4i", 0.208, 0, 0.5112], ["Cl", "8j", 0.0882, 0.3082, 0.7819]], "relaxed_in": "r²SCAN+U (U = 1 eV on uranium)", "starting_structure": "a calculated one from the Open Quantum Materials Database"}, "ground_state": {"method": "r²SCAN+U", "program": "dft", "energy_above_hull_meV_per_atom": 0, "magnetic_order": "antiferromagnetic"}, "notes_on_the_results": {"notes": ["Part of Tl 6p lies far down, among the s bands, which pull its lower mark down to −13.6 eV, and can pull its centre too, which comes out at −4.25 eV, so neither is given as a value.", "Part of U 6d lies far down, among the s bands, which pull its lower mark down to −13.8 eV, and can pull its centre too, which comes out at −4.57 eV, so neither is given as a value.", "The remaining notes are on the crystal's structure and ground state.", "The electrons with a U may settle in several states, and this is the lowest that a search found in this cell."]}, "run_times": {"this_property": ["r²SCAN+U single point with density of states (16 atoms, 48 k-points, 405-point k-mesh for the density of states, spin-polarised): 3.2 min on 16 vCPUs (Intel Xeon)."]}}